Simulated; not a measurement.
{"formula": "ZrO(SO4)", "space_group": "C2/c", "property": "band gap under pressure", "method": {"name": "r²SCAN, from cells of slightly less and more volume with the shape and atoms relaxed, at 0 K", "program": "dft", "known_error": "In our tests of r²SCAN on nine mostly stiff crystals without moments, the gap's dE/d ln V was on average 1.0 eV from the measured one and its dE/dP 7 meV per GPa, though a soft crystal's error per GPa can be many times that."}, "notes": ["The remaining notes are on the crystal's structure and ground state.", "The gap in r²SCAN is typically 20 to 30% too narrow, by our tests."], "caution": "The crystal's structure or ground state is in some doubt; see the notes after the results.", "structure": {"cell": {"a": 5.377, "b": 14.482, "c": 9.941, "beta": 91.56}, "sites": [["Zr", "4c", 0.25, 0.25, 0], ["Zr", "4e", 0, 0.0835, 0.25], ["S", "8f", 0.2475, 0.392, 0.4292], ["O", "8f", 0.0009, 0.3497, 0.0845], ["O", "8f", 0.0637, 0.1815, 0.5899], ["O", "8f", 0.2114, 0.1686, 0.1597], ["O", "8f", 0.2209, 0.0672, 0.4347], ["O", "8f", 0.2268, 0.0372, 0.6733]], "relaxed_in": "r²SCAN", "starting_structure": "a calculated one from the Open Quantum Materials Database"}, "values": {"gap_slope_with_pressure_meV_per_GPa": 22.9, "gap_slope_with_log_volume_eV": -1.05, "least_direct_gap_slope_with_log_volume_eV": -1.04, "hydrostatic_bulk_modulus_GPa": 45.9}, "ground_state": {"method": "r²SCAN", "program": "dft", "energy_above_hull_meV_per_atom": 15, "band_gap_eV": 4.69, "magnetic_order": "none"}, "notes_on_the_results": {"notes": ["With 2% less and more volume (steps of 0.02 in ln V), and the shape and atoms relaxed, the pressure changes by +0.99 and −0.85 GPa, which is a bulk modulus of 45.9 GPa. Each 1% of volume changes a by 0.35%, b by 0.23% and c by 0.40%, and the angles too.", "The r²SCAN gap changes by +21 meV when squeezed and by −21 meV when stretched, so dE/d ln V is −1.05 eV and dE/dP is 22.9 meV per GPa.", "The least direct gap changes by +20 meV when squeezed and by −22 meV when stretched, so its dE/d ln V is −1.04 eV and its dE/dP is 22.6 meV per GPa.", "The remaining notes are on the crystal's structure and ground state.", "Another structure of this formula, one built by analogy with a form of TiSO₅, in space group Pnma, lies 10 meV per atom below the crystal."]}, "run_times": {"this_property": ["r²SCAN relaxation in a fixed cell, 7 runs (28 atoms, 108 k-points): from 16 s (4 steps) to 66 s (5 steps) on 16 vCPUs, summing to 5.8 min.", "r²SCAN single point with band energies, 3 runs (28 atoms, 30 k-points): from 10 s (bands at 22 k-points) to 15 s (bands at 39 k-points) on 16 vCPUs (Intel Xeon), summing to 36 s.", "Together these used 1.7 vCPU-hours."]}}